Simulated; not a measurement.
{"formula": "La2AuGa", "space_group": "P4/mmm", "property": "electric field gradients and quadrupole couplings", "method": {"name": "r²SCAN", "program": "dft", "known_error": "These runs use's own PAW data, which differ from the ground state's."}, "notes": ["The gradients are for atoms at rest. Vzz is the tensor's principal value of largest size. A coupling is the size of eQVzz/h, for the isotope's tabulated quadrupole moment Q (Stone, IAEA, INDC(NDS)-0833, 2021).", "Spin–orbit coupling is left out, which can move the gradients at and beside Au. In our tests it moved some heavy elements' by next to nothing, and Bi's in Bi₂Se₃ by over half."], "caution": "Some of these results are doubtful; see the notes after them.", "structure": {"cell": {"a": 3.725, "c": 7.744}, "sites": [["La", "2g", 0, 0, 0.2501], ["Au", "1c", 0.5, 0.5, 0], ["Ga", "1d", 0.5, 0.5, 0.5]], "relaxed_in": "r²SCAN", "starting_structure": "a calculated one from the Alexandria database"}, "values": {"sites": {"La": {"Vzz_1e21_V_per_m2": -2.16, "asymmetry": 0.0, "isotope": "139La", "quadrupole_coupling_size_MHz": 10.7, "highest_NQR_line_MHz": 2.3}, "Au": {"Vzz_1e21_V_per_m2": 1.29, "asymmetry": 0.0, "Vzz_axis": "along c", "isotope": "197Au", "quadrupole_coupling_size_MHz": 17.1, "highest_NQR_line_MHz": 8.54}, "Ga": {"Vzz_1e21_V_per_m2": -4.66, "asymmetry": 0.0, "isotope": "69Ga", "quadrupole_coupling_size_MHz": 19.3, "highest_NQR_line_MHz": 9.63}}}, "ground_state": {"method": "r²SCAN", "program": "dft", "energy_above_hull_meV_per_atom": 66, "magnetic_order": "none"}, "notes_on_the_results": {"notes": ["At Au, a coarser mesh of k-points changes the gradient by 10%.", "By Löwdin's projections in the DFT code, Au's d orbitals hold 9.61 electrons, and dxy + dx²−y² − (dxz + dyz)/2 − dz² is −0.01, with z along the axis of Vzz. These counts move charge from anions to cations, so they compare only between sites with like neighbours, and to about 0.03 electron. A positive imbalance makes Vzz more positive, but uneven p orbitals, which aren't counted, often outweigh it.", "The gradient at Au is less sure than the known error says. Those of linear gold(I) were 11 to 38% too small, and those of square-planar gold(III) up to 1.9 mm/s off, most of all where the measured one is near zero.", "At La and Ga, a coarser mesh of k-points may change the gradient by up to a quarter, or by 0.04 × 10²¹ V/m² where it is small."]}, "run_times": {"this_property": ["r²SCAN single point with electric field gradients (4 atoms, 8,820 k-points): 2.0 min on 4 vCPUs (Intel Xeon).", "r²SCAN single point with electric field gradients on a coarser k-mesh as a check (4 atoms, 3,584 k-points): 50 s on 4 vCPUs (Intel Xeon).", "r²SCAN single point (4 atoms, 1,960 k-points): 45 s on 4 vCPUs (Intel Xeon).", "Together these used 14 vCPU-minutes."]}}